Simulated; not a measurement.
{"formula": "(NH4)2PO2NH2S", "space_group": "P-1", "property": "band gap", "method": {"name": "HSE06, without phonons or spin–orbit coupling, but for the values that name the coupling", "program": "dft", "known_error": "In our tests on crystals of molecules or rare-gas atoms, HSE06's gap was 2 to 4.6 eV narrower than our G₀W₀'s and 3.8 narrower than one measured band gap, though 0.3 above one edge of absorption."}, "notes": ["Coordinates of k are in the reciprocal axes of the conventional cell."], "values": {"band_gap_eV": 5.35, "gap_type": "indirect", "valence_top_at": "zone-boundary point k = (0, 0.5, 0)", "conduction_bottom_at": "Γ", "least_direct_gap_eV": 5.42, "least_direct_gap_at": "Γ", "band_gap_with_spin_orbit_eV": 5.35}, "structure": {"cell": {"a": 6.534, "b": 6.896, "c": 7.423, "alpha": 94.17, "beta": 107.76, "gamma": 89.16}, "sites": [["P", "2i", 0.1625, 0.2984, 0.237], ["O", "2i", 0.156, 0.2182, 0.4223], ["O", "2i", 0.2374, 0.5097, 0.259], ["N", "2i", 0.0963, 0.702, 0.8999], ["N", "2i", 0.2317, 0.8293, 0.5054], ["N", "2i", 0.3607, 0.4042, 0.7741], ["H", "2i", 0.0945, 0.8083, 0.5456], ["H", "2i", 0.1599, 0.8395, 0.9355], ["H", "2i", 0.1174, 0.6395, 0.0254], ["H", "2i", 0.2183, 0.9625, 0.4469], ["H", "2i", 0.2413, 0.7141, 0.41], ["H", "2i", 0.2809, 0.3376, 0.6408], ["H", "2i", 0.2729, 0.5222, 0.8056], ["H", "2i", 0.3667, 0.8347, 0.6246], ["H", "2i", 0.3728, 0.3062, 0.8766], ["H", "2i", 0.4876, 0.5522, 0.2266], ["S", "2i", 0.3471, 0.1256, 0.1168]], "relaxed_in": "r²SCAN+rVV10", "starting_structure": "a measured one from the Crystallography Open Database"}, "ground_state": {"method": "r²SCAN+rVV10", "program": "dft", "energy_above_hull_meV_per_atom": 0, "band_gap_eV": 4.39, "magnetic_order": "none"}, "notes_on_the_results": {"notes": ["Spin–orbit coupling doesn't change the gap in r²SCAN on this structure, and so is taken not to change HSE06's."]}, "run_times": {"this_property": ["HSE06 single point with band energies (34 atoms, 18 k-points, bands at 6 k-points): 18 s on 16 vCPUs (AMD EPYC).", "r²SCAN single point, 2 runs (34 atoms): 6 s (36 k-points) and 11 s (120 k-points) on 16 vCPUs (AMD EPYC).", "r²SCAN single point with band energies, 2 runs (34 atoms, 36 k-points): 8 s (bands at 139 k-points) and 9 s (bands at 29 k-points) on 16 vCPUs (AMD EPYC).", "r²SCAN+SOC single point with band energies (34 atoms, 36 k-points, with a search for the band edges over many further k-points): 16 s on 16 vCPUs (AMD EPYC).", "Together these used 18 vCPU-minutes.", "Of these, the runs added for a study of the band edges with spin–orbit coupling (methods run: r²SCAN, r²SCAN+SOC) used 13 vCPU-minutes.", "A calculation may also rest on runs that weren't added for it."]}}